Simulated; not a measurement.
{"formula": "Y2Pd2Al3", "space_group": "C2/m", "property": "optical response and colour of a metal", "method": {"name": "r²SCAN", "program": "dft", "known_error": "In our tests on 21 metals, its reflectance near 633 nm missed the measured one by 4 percentage points in the median, but by 19 to 28 in copper, TiN and AuAl₂, and in an earlier test by 38 in VN."}, "notes": ["The spectrum is that of independent particles, without local fields or spin–orbit coupling. The free electrons' damping isn't calculated, but taken as 0.1 eV. The transitions between bands are smeared by 0.1 eV, and their lifetimes, which would smooth peaks and dips, are left out.", "A reflectance is a flat surface's at normal incidence, and the colour is that of its mirror reflection in daylight. They and ε are means over polarisations. The film is free-standing and has that mean ε, and the sunlight is AM1.5G. The sphere is far smaller than the wavelength, and a value for a range is a mean over photon energy.", "The lowest plasmon is taken as the first energy at which ε₁ rises through zero with an ε₂ under 2, or under 5 if that zero is sharp. The strongest peak of energy loss can lie far higher. Over 8 eV ε₁ often grazes zero, so the plasmon can be many eV wide, and another zero could have counted. Its energy hasn't been tested against measurement."], "values": {"unscreened_plasma_energy_of_free_electrons_eV": 3.85, "least_unscreened_plasma_energy_over_polarisations_eV": 2.9, "polarisation_of_plasmon_and_onset": "in the direction in which the crystal conducts best", "lowest_plasmon_eV": 13.86, "interband_onset_eV": null, "reflectance_percent": {"450 nm": 49, "550 nm": 52, "633 nm": 58, "650 nm": 60}, "permittivity_at_633_nm": {"ε1": -5.4, "ε2": 15}, "interband_ε2": {"0.5 eV": 93, "0.75 eV": 49, "1 eV": 38, "1.25 eV": 28, "1.5 eV": 20, "2 eV": 15, "3 eV": 8.2, "5 eV": 7.5}, "plasmonic_quality_−ε1/ε2_at_633_nm": 0.36, "colour_CIELAB": {"L*": 78, "a*": 2, "b*": 4, "C*": 5}, "sunlight_absorbed_by_an_opaque_piece_percent": 39, "daylight_through_a_10_nm_film_percent": 32, "width_of_hyperbolic_range_eV": 0.0, "absorption_of_a_small_sphere_in_water_um2_per_um3": {"400 to 700 nm": 22, "700 to 1350 nm": 5.4}, "mean_interband_ε2_from_800_to_2500_nm": 40}, "structure": {"cell": {"a": 10.185, "b": 4.28, "c": 6.897, "beta": 115.26}, "sites": [["Y", "4i", 0.3538, 0, 0.2212], ["Pd", "4i", 0.3639, 0, 0.7792], ["Al", "2a", 0, 0, 0], ["Al", "4i", 0.1273, 0, 0.4384]], "relaxed_in": "r²SCAN", "starting_structure": "a calculated one from the Alexandria database"}, "ground_state": {"method": "r²SCAN", "program": "dft", "energy_above_hull_meV_per_atom": 40, "magnetic_order": "none"}, "notes_on_the_results": {"notes": ["The free electrons' plasma energy is 3.85 eV (4.6 along b, 3.9 at 4° from a and 2.9 nearly perpendicular to the ab plane). The plasmon is given for light polarised in the direction in which the crystal conducts best. That polarisation's ε₁ first rises through zero at 3.01 eV, but with an ε₂ of 7.1 that is too damped to count as a plasmon. The lowest zero that is sharp, or has little loss, is the plasmon at 13.86 eV.", "For light polarised in the direction in which the crystal conducts best, the ε₂ of the transitions between bands is already over 1 at 0.3 eV, the lowest energy that is looked at, so no onset is given. A clear window, in which it stays under 1 just above the plasmon, is looked for only where the plasmon lies under 5 eV.", "At 633 nm, depending on the polarisation, the reflectance runs from 54 to 62%, a contrast of 8 points.", "The absorption of a small sphere of it in water has no strong, clear peak between 0.5 and 5 eV, but rises to 63 μm² per μm³ by 5 eV. The sphere's plasmon needs ε₁ near −3.5 and a small ε₂.", "From 2.22 eV to 5.03 eV, ε₁ is negative for one polarisation and positive for another, and that is the widest of several such stretches. But to count as hyperbolic it has to be larger in size than ε₂ in both, and no such range is 0.05 eV wide. Within that stretch it comes nearest at 3.52 eV, where ε is −2.7 + 6.4i at 54° from a and 3.0 + 7.5i along b."]}, "run_times": {"this_property": ["r²SCAN single point with independent-particle optics (7 atoms, 480 k-points, 240-point k-mesh for the optics, 95 bands, k·p interpolation between the k-points): 63 s on 4 vCPUs (AMD EPYC)."]}}